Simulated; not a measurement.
{"formula": "Zn(NH3)CO3", "space_group": "Pna2_1", "property": "point defect", "of": {"defect": "interstitial N"}, "method": {"name": "r²SCAN+rVV10 supercell at one k-point, searched from several starting structures in PBEsol, corrected for its size, and set against HSE06's band edges", "program": "VASP 6.6.1, with our DFT code for the band edges and the permittivity, and pydefect 0.10.1 for the correction"}, "notes": ["Charges from +1 to −3 were calculated, in a supercell of 72 atoms whose images lie 9.2 Å apart. There, at one mean-value k-point, away from Γ, VASP relaxed 24 defect structures with PBEsol, and then, with r²SCAN+rVV10, the best at each charge that the defect held. A relaxation stops, often at its first step in the second functional, once it is predicted to gain under 4 meV more in the first or 8 meV in the second, and that gain is counted. One that runs out of steps may have up to 50 meV left. The size correction (after Kumagai and Oba) uses a static permittivity of 4.5 to 5.2 by axis.", "Each charge's spin was chosen at a k-point that splits degenerate levels, and in PBEsol unless another came close there, so a higher one may be the true one. Only its likeliest places were calculated, so a lower one may have been missed. Only the nearest neighbours are listed, so longer bonds may be left out.", "The remaining notes are on the crystal's structure and ground state.", "The gap in r²SCAN+rVV10 is typically 20 to 30% too narrow, by our tests."], "caution": "Some of these results are doubtful; see the notes after them.", "structure": {"cell": {"a": 9.197, "b": 7.544, "c": 5.256}, "sites": [["Zn", "4a", 0.1426, 0.1825, 0], ["C", "4a", 0.122, 0.8616, 0.2578], ["O", "4a", 0.0148, 0.1065, 0.7241], ["O", "4a", 0.1606, 0.7188, 0.3731], ["O", "4a", 0.218, 0.9687, 0.1745], ["N", "4a", 0.0607, 0.3455, 0.2605], ["H", "4a", 0.0446, 0.6304, 0.7112], ["H", "4a", 0.0612, 0.2818, 0.4321], ["H", "4a", 0.11, 0.4654, 0.2861]], "relaxed_in": "r²SCAN+rVV10", "starting_structure": "a calculated one from the Materials Project"}, "values": {"stable_charges": null, "transition_levels": null, "formation_energy_with_fermi_level_at_valence_band_top_eV": null, "formation_energy_with_fermi_level_in_mid_gap_eV": null}, "ground_state": {"method": "r²SCAN+rVV10", "program": "our DFT code", "energy_above_hull_meV_per_atom": 3, "magnetic_order": "none"}, "notes_on_the_results": {"notes": ["The band edges are HSE06's, by our DFT code, 5.8 eV apart. Aligned by the mean electrostatic potential, HSE06's valence-band top lies 0.92 eV below r²SCAN+rVV10's, and its conduction-band bottom 0.55 eV above r²SCAN+rVV10's, whose gap is 4.33 eV with the supercell's settings. Unless it is said below, a deep level stays put while those edges move, so its depth changes by that edge's shift.", "The defect's levels aren't settled, since at a charge of −3 the whole cell rearranged. Started from the same rearrangement, the perfect supercell gains nothing that matters in PBEsol, so the rearrangement is the defect's own, and reaches too far for this cell.", "The study goes on without counting those runs of the defect, so none of the numbers below is settled. That leaves no calculated state at a charge of −3, though one there may be stable. It may lie far lower, so any formation energy below may be far too high, and any charge beyond those that were calculated is a guess. As the Fermi level rises through the gap, the defect's charge goes from +1 to 0, then −1. (+1/0) lies 1.56 eV above the valence-band top and 4.25 eV below the conduction-band bottom. (0/−1) lies 3.48 eV above the valence-band top and 2.32 eV below the conduction-band bottom.", "At a charge of −1, it has 1 C at 1.32 Å, 1 O at 1.41 Å and 1 Zn at 1.92 Å, and one O atom has moved 1.3 Å away from it. At a charge of 0, with one unpaired electron and 96% of the atoms' spin on two N, it has 2 H at 1.02 Å, and one H atom has moved 1.4 Å off its site. At a charge of +1, it has 1 H at 1.04 Å and 1 N at 1.24 Å, and 2 H atoms have moved 1.0 to 1.2 Å off their sites.", "Formation energy, not settled: 2.46 eV with the Fermi level in mid-gap (0.91 eV at the valence-band top and 0.14 eV at the conduction-band bottom), with a chemical potential, counted from the element at 0 K, of −0.34 eV for N, in equilibrium with elemental C, solid ZnO from the Materials Project, solid ZnCO₃ from the Materials Project, solid NH₄CH₂O₂N from the Materials Project and solid (NH₄)₂CO₃·H₂O from OQMD. By these energies the crystal can't form from H₂, N₂ and O₂ at 1000 K and 1 bar (−0.71 eV for H, −1.03 eV for N and −1.10 eV for O), so, of the growths that its competing phases allow, the one that needs the least of those gases is taken, whether or not it is the best. These energies put the crystal 3 meV per atom above its competing phases of other formulas, which is within the functional's error, so it is taken as level with them, which narrows the chemical potentials' range or fixes them.", "At a charge of −1 the defect can capture a hole from the valence-band top, which frees 3.48 eV. Its luminescence isn't settled, since its levels aren't, so these numbers are only for information. The atoms then rearrange, by 17.5 amu^½ Å in mass-weighted distance, and give 1.67 eV to phonons, so the emission peaks at 1.81 eV. Of that relaxation, 0.40 eV is the correction for the cell's size, mostly for the ions' polarisation beyond it. The motion and its forces are only those within the cell. An atom moves by 1.5 Å or more, so that distance is too long if a like site lies nearer. By the forces that set off that motion, the phonons' mean energy is 113 meV, and so the Huang–Rhys factor is 15. That makes the band 1.02 eV wide at half its height in the cold, and 1.04 eV at 300 K. The two states' parabolas cross 0.49 eV up, which is the classical barrier to capture without light. Any error in HSE06's gap passes into these energies.", "At a charge of +1, −1 and −3 at least one starting structure didn't settle, or rearranged the whole cell, and is left out.", "These further numbers aren't settled. A state at a charge of −3 isn't counted, since the whole cell rearranged. If it is counted, then by r²SCAN+rVV10's own states, at +1, 0, −1, −2 and −3, (−1/−3) lies 0.40 eV below the conduction-band bottom."], "on_the_method": {"known_error": "This sort of defect wasn't checked systematically, but donors' levels deeper than 0.1 eV were 0.4 eV from measured ones on average, and anion vacancies' 0.6 eV; formation energies were 0.5 eV off for Schottky and Frenkel pairs, nearly all in halides, and a like calculation of neutral oxygen vacancies was 0.8 eV off."}}, "run_times": {"this_property": ["Our DFT code, r²SCAN single point (36 atoms, 45 k-points): 16 s on 4 vCPUs (AMD EPYC).", "Our DFT code, r²SCAN single point (36 atoms, 120 k-points): 16 s on 16 vCPUs (AMD EPYC).", "Our DFT code, r²SCAN single point with band energies (36 atoms, 45 k-points, bands at 54 k-points): 19 s on 16 vCPUs (AMD EPYC).", "Our DFT code, r²SCAN single point with band energies (36 atoms, 45 k-points, bands at 4 k-points): 25 s on 4 vCPUs (AMD EPYC).", "Our DFT code, HSE06 single point (36 atoms, 18 k-points): 58 s on 16 vCPUs (AMD EPYC).", "Our DFT code, r²SCAN single point with band energies (36 atoms, 64 k-points, bands at 4 k-points): 11 s on 16 vCPUs (AMD EPYC).", "Our DFT code, r²SCAN DFPT Γ-point phonons, permittivity and Born charges with their ground state (36 atoms, 45 k-points, further k-points of its own for the field's response): 84 s on 16 vCPUs (AMD EPYC).", "pydefect, finite-size charge corrections, 31 runs: 2 to 3 s each on 4 vCPUs, summing to 70 s.", "Its runs, timed or not, include those on the perfect crystal, and any on an element, but not those behind its hull of competing phases."]}}